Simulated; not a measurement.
{"formula": "Pd9PtAl2", "space_group": "P4/mmm", "property": "plasma frequency and Fermi velocity", "method": {"name": "r²SCAN", "program": "The DFT code and BoltzTraP2 26.3.1", "known_error": "In our tests on 28 metals, its plasma frequencies missed the measured ones by 13% in the median and were mostly too high, most of all in the magnets Fe and FeSn, at 1.7 and 2.6 times the measured."}, "notes": ["BoltzTraP2 interpolated the bands from 5066 irreducible k-points. The sums over the Fermi surface are at 300 K, without spin–orbit coupling. The plasma frequency is Drude's, unscreened. All electrons are taken to have one mean free path λ, which isn't calculated. Correlations that make electrons heavier are left out."], "structure": {"cell": {"a": 3.897, "c": 11.574}, "sites": [["Pd", "1a", 0, 0, 0], ["Pd", "2e", 0, 0.5, 0.5], ["Pd", "2g", 0, 0, 0.3358], ["Pd", "4i", 0, 0.5, 0.173], ["Pt", "1c", 0.5, 0.5, 0], ["Al", "2h", 0.5, 0.5, 0.3344]], "relaxed_in": "r²SCAN", "starting_structure": "a calculated one from the Alexandria database"}, "values": {"plasma_frequency_eV": 3.8, "rms_fermi_velocity_1e5_m_per_s": 3.24, "resistivity_times_mean_free_path_1e-16_ohm_m2": 13.0, "lowest_plasma_frequency_eV": 3.39, "highest_plasma_frequency_eV": 3.98, "resistivity_times_mean_free_path_along_best_axis_1e-16_ohm_m2": 11.7, "resistivity_times_mean_free_path_along_worst_axis_1e-16_ohm_m2": 16.7}, "ground_state": {"method": "r²SCAN", "program": "dft", "energy_above_hull_meV_per_atom": 43, "magnetic_order": "none"}, "notes_on_the_results": {"notes": ["The plasma frequency is 3.98 eV in the ab plane and 3.39 along c, with a root mean square of 3.80. On their own k-mesh, these sums have 0.77 states per eV and atom at the Fermi level.", "The resistivity times λ is 11.7 × 10⁻¹⁶ Ω m² in the ab plane and 16.7 along c, with a harmonic mean of 13.0."]}, "run_times": {"this_property": ["r²SCAN single point with band energies (12 atoms, 256 k-points, bands at 56 k-points): 24 s on 4 vCPUs (Intel Xeon).", "r²SCAN single point with band energies, 18 runs (12 atoms, 256 k-points): from 12 s (bands at 126 k-points) to 25 s (bands at 320 k-points) on 16 vCPUs (AMD EPYC), summing to 5.4 min.", "BoltzTraP2, band interpolation and Boltzmann transport, 5 runs (12 atoms): from 4 s (11 bands, 56 irreducible k-points) to 25 s (12 bands, 1,836 irreducible k-points) on 4 vCPUs (Intel Xeon), summing to 48 s.", "BoltzTraP2, band interpolation and Boltzmann transport (12 atoms, 12 bands, 5,066 irreducible k-points): 2.3 min on 32 vCPUs (AMD EPYC).", "Together these used 2.8 vCPU-hours."]}}